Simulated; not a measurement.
{"formula": "Ca2Rh4PdSb3", "space_group": "P-4m2", "property": "electric field gradients and quadrupole couplings", "method": {"name": "r²SCAN", "program": "our DFT code", "known_error": "In our tests on 74 crystals, 83 quadrupole couplings of various elements lay typically 10% from the measured ones, and within 25% four times in five, though small ones can be far off."}, "notes": ["The gradients are for atoms at rest. Vzz is the tensor's principal value of largest size. A coupling is the size of eQVzz/h, for the isotope's tabulated quadrupole moment Q (Stone, IAEA, INDC(NDS)-0833, 2021). A site's number counts its element's sites in the structure's order.", "Spin–orbit coupling is left out, which can move the gradients at and beside Sb. In our tests it moved some heavy elements' by next to nothing, and Bi's in Bi₂Se₃ by over half.", "The gradient at Pd is what is left of large parts that cancel. In our repeats of gradients over 0.3 × 10²¹ V/m² that passed our other checks, our DFT code's and VASP's sizes differed by over a quarter at 3 of 36 sites of Pd and 12 of 55 of Pt."], "caution": "Some of these results are doubtful; see the notes after them.", "values": {"sites": {"Ca": {"Vzz_1e21_V_per_m2": 1.3, "asymmetry": 0.56, "isotope": "43Ca", "quadrupole_coupling_size_MHz": 1.28, "highest_NQR_line_MHz": 0.266}, "Rh1": {"Vzz_1e21_V_per_m2": 0.56, "asymmetry": 0.0}, "Rh2": {"Vzz_1e21_V_per_m2": 1.14, "asymmetry": 0.0}, "Rh3": {"Vzz_1e21_V_per_m2": 1.38, "asymmetry": 0.57}, "Pd": {"Vzz_1e21_V_per_m2": -1.54, "asymmetry": 0.0, "isotope": "105Pd", "quadrupole_coupling_size_MHz": 24.6, "highest_NQR_line_MHz": 7.38}, "Sb1": {"Vzz_1e21_V_per_m2": -7.73, "asymmetry": 0.0, "Vzz_axis": "along c", "isotope": "121Sb", "quadrupole_coupling_size_MHz": 101, "highest_NQR_line_MHz": 30.4}, "Sb2": {"Vzz_1e21_V_per_m2": -12.2, "asymmetry": 0.17, "Vzz_axis": "along c (towards a neighbouring Rh)", "isotope": "121Sb", "quadrupole_coupling_size_MHz": 160, "highest_NQR_line_MHz": 47.9}}}, "structure": {"cell": {"a": 4.263, "c": 11.142}, "sites": [["Ca", "2g", 0, 0.5, 0.2632], ["Rh", "1a", 0, 0, 0], ["Rh", "1b", 0.5, 0.5, 0], ["Rh", "2g", 0, 0.5, 0.6394], ["Pd", "1c", 0.5, 0.5, 0.5], ["Sb", "1d", 0, 0, 0.5], ["Sb", "2g", 0, 0.5, 0.8658]], "relaxed_in": "r²SCAN", "starting_structure": "a calculated one from the Alexandria database"}, "ground_state": {"method": "r²SCAN", "program": "our DFT code", "energy_above_hull_meV_per_atom": 54, "magnetic_order": "none"}, "notes_on_the_results": {"notes": ["By Löwdin's projections, Sb1's p orbital along the axis of Vzz holds 1.18 electrons, and the two across it 1.11 each on average; Sb2's p orbital along the axis of Vzz holds 1.17 electrons, and the two across it 1.15 each on average. These counts move charge from anions to cations, so they compare only between sites with like neighbours, and to about 0.03 electron. In our tests an imbalance of under 0.2 electron followed the gradient poorly.", "At Ca, Rh1, Rh2, Rh3 and Pd, a coarser mesh of k-points may change the gradient by up to a quarter, or by 0.04 × 10²¹ V/m² where it is small."]}, "run_times": {"this_property": ["Our DFT code, r²SCAN single point with electric field gradients, 2 runs (10 atoms): 18 s (968 k-points) and 29 s (1,960 k-points) on 16 vCPUs (AMD EPYC).", "Our DFT code, r²SCAN single point (10 atoms, 432 k-points): 54 s on 4 vCPUs (AMD EPYC).", "Together these used 16 vCPU-minutes."]}}